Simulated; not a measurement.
{"formula": "CuAgAuZn", "space_group": "I-4m2", "property": "orbital make-up of the electronic states", "method": {"name": "r²SCAN, with Löwdin's projections of the states", "program": "our DFT code", "known_error": "In our tests on 61 crystals, our DFT code and VASP agreed within 0.05 eV on a centre and 1 point on a share nine times in ten, but another choice of orbitals often changes a share by 10 to 60% of itself, and typically moves a centre by 0.1 eV, or by 0.3 for an early metal's d and 0.7 for a metal's p."}, "notes": ["Our DFT code projects the states on free atoms' orbitals, made orthogonal by Löwdin's method, and our own script averages over energy, so counts and shares are approximate.", "A shell's centre is the mean energy of the middle 80% of its filled states, over all its element's atoms, and its marks are the means around their 10% and 90% points. Its count includes its share of the bonds, so a formally empty shell has one too.", "In our tests against measurement (in arXiv:1505.05245 and arXiv:2007.11150), r²SCAN put the d states of Zn and Cd 1.6 to 3.2 eV too high.", "Energies are from the Fermi level, and states are counted down to −12 eV, or −17 for Zn 3d. A shell may have gaps between its marks, so its centre is a mean and needn't be a level. Weight in a distant band can pull a mark far out, and the centre too.", "Densities of states are of both spins, and are converged to about 5%, except beside narrow peaks and in dips. Those at the Fermi level are averaged over about 0.1 eV, so beside a steep edge they take in its tail.", "These states are calculated without spin–orbit coupling, which would split Au 5d."], "caution": "Some of these results are doubtful; see the notes after them.", "values": {"filled_shells": {"Cu 3d": {"electrons_per_atom": 9.8, "centre_eV": -2.64, "lower_mark_eV": -4.3, "upper_mark_eV": -2.1}, "Ag 4d": {"electrons_per_atom": 9.9, "centre_eV": -5.26, "lower_mark_eV": -6.7, "upper_mark_eV": -3.6}, "Au 5d": {"electrons_per_atom": 9.8, "centre_eV": -5.05, "lower_mark_eV": -6.8, "upper_mark_eV": -3.2}, "Zn 3d": {"electrons_per_atom": 10.0, "centre_eV": -7.78, "lower_mark_eV": -8.0, "upper_mark_eV": -6.7}}, "states_at_the_fermi_level_per_eV_per_atom": 0.27, "mean_states_per_eV_per_atom_in_ranges_from_the_fermi_level": {"−1.5 to 0 eV": 0.29, "−0.3 to 0 eV": 0.28, "0 to 0.3 eV": 0.27, "0 to 1.5 eV": 0.24}, "shares_at_the_fermi_level_percent": {"Cu 3d": 8, "Au 5d": 6, "Ag 4d": 4, "Zn 3d": 1, "the rest": 81}, "states_at_the_fermi_level_per_eV_per_atom_of_its_element": {"Cu 3d": 0.087, "Ag 4d": 0.046, "Au 5d": 0.068, "Zn 3d": 0.005}}, "structure": {"cell": {"a": 4.135, "c": 6.998}, "sites": [["Cu", "2a", 0, 0, 0], ["Ag", "2c", 0, 0.5, 0.25], ["Au", "2d", 0, 0.5, 0.75], ["Zn", "2b", 0, 0, 0.5]], "relaxed_in": "r²SCAN", "starting_structure": "a calculated one from the Alexandria database"}, "ground_state": {"method": "r²SCAN", "program": "our DFT code", "energy_above_hull_meV_per_atom": 39, "magnetic_order": "none"}, "notes_on_the_results": {"notes": ["Within 1.5 eV of the Fermi level the density of states, per eV and atom and averaged over about 0.1 eV, is highest (0.31) at −1.30 eV. Within 1.5 eV of the Fermi level it is lowest (0.21) at the upper end of that range.", "The rest of the states lies in shells that aren't named, such as most elements' outer s, or in no orbital, as between the atoms. At the Fermi level it is so large that the named shells are a poor description. Most metals' empty p shells aren't projected on, so their neighbours' counts and shares take in part of that weight."]}, "run_times": {"this_property": ["Our DFT code, r²SCAN single point with density of states (4 atoms, 10×10×10 k-mesh, 19×19×19 k-mesh for the density of states): 39 s on 4 vCPUs (AMD EPYC)."]}}